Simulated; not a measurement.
{"formula": "Sc2Au4Zn3", "space_group": "C2/m", "property": "Bader charges", "method": {"name": "r²SCAN, with Bader's analysis of the density", "program": "our DFT code", "known_error": "In our tests on over 100 crystals, our DFT code's and VASP's mean charges of an element differed by 0.01 e in the median, and by about 0.3 e at most, in perchlorates, where our DFT code's match a calculation with all the electrons."}, "notes": ["Sites are numbered by element in the order of the structure's list, and are given only where an element's atoms differ by 0.05 e or more.", "A Bader charge is not an oxidation state: in a salt it's usually smaller, and in an alloy it also counts how the atoms share the space.", "Our own script averages the atoms' charges, and gives any maximum of the density on a bond between two like atoms of a non-metal or metalloid to those atoms.", "Electrons between the atoms, as in an electride, count as an atom's unless the density has a maximum there.", "The values leave out spin–orbit coupling."], "values": {"mean_charges_e": {"Sc": 1.67, "Au": -1.05, "Zn": 0.28}, "charges_of_unlike_sites_e": {"Au1": -1.1, "Au2": -0.99, "Zn1": 0.48, "Zn2": 0.18}, "mean_basin_volumes_Å3": {"Sc": 10.8, "Au": 23.3, "Zn": 14.1}}, "structure": {"cell": {"a": 8.066, "b": 4.6, "c": 8.549, "beta": 97.67}, "sites": [["Sc", "4i", 0.3707, 0, 0.232], ["Au", "4i", 0.0526, 0, 0.3362], ["Au", "4i", 0.3124, 0, 0.903], ["Zn", "2a", 0, 0, 0], ["Zn", "4i", 0.2696, 0, 0.5875]], "relaxed_in": "r²SCAN", "starting_structure": "a calculated one from the Alexandria database"}, "ground_state": {"method": "r²SCAN", "program": "our DFT code", "energy_above_hull_meV_per_atom": 53, "magnetic_order": "none"}, "run_times": {"this_property": ["Our DFT code, r²SCAN single point with Bader charges (9 atoms, 576 k-points): 16 s on 16 vCPUs (AMD EPYC)."]}}